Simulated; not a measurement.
{"formula": "AgRhS2", "space_group": "R3m", "property": "relaxed structure and formation energy", "method": {"name": "r²SCAN", "program": "dft", "known_error": "On compounds other than oxides and halides in our tests, it missed measured formation enthalpies by 0.06 eV per atom and volumes by 1.6% on average. Its competing phases and elements may have used any of our builds. Put on one zero, their energies agreed within 0.13 meV per atom in nine of ten, but about one magnetic run in fifty ended in another state."}, "notes": ["A learned potential took the relaxation's first steps, and DFT finished it. No distortion of lower symmetry was looked for, except any that an order of spins or orbitals brings, so the crystal may be unstable against one.", "The hull is built from a list of measured and predicted phases of these elements, in the same method. Most of those were relaxed by a learned potential and then loosely by DFT, which in a few left the potential's cell as it was.", "In our tests the cohesive energies of 22 transition metals missed by 0.4 eV per atom on average, and a compound carries its elements' errors in proportion.", "A label such as S1 counts that element's sites, in the structure's order.", "The formation energy is relative to fcc Ag, fcc Rh and orthorhombic S₈.", "r²SCAN puts Cu's and Ag's filled d levels too high, so such a compound's gap is typically 0.6 to 1.1 eV too narrow, and can close."], "values": {"formation_energy_eV_per_atom": -0.427, "energy_above_hull_meV_per_atom": 38, "cohesive_energy_eV_per_atom": 3.98, "band_gap_eV": 0.81, "gap_is_direct": false, "least_direct_gap_eV": 0.96, "density_g_per_cm3": 6.28, "volume_Å3_per_atom": 18.16, "magnetic_order": "none", "dimensions_of_bonding": 3, "is_polar": true, "nearest_neighbours_Å": {"Rh–S": 2.36, "Ag–S": 2.42}, "neighbours": {"Ag": "4 S (1 at 2.42 and 3 at 2.73 Å) and 1 Rh at 3.08 Å [AgS₄, with angles of 81 and 131°]", "Rh": "6 S (3 at 2.36 and 3 at 2.41 Å) and 1 Ag at 3.08 Å [RhS₆ octahedron, angles 84 to 97°]", "S1": "3 Rh at 2.41 Å and 3 Ag at 2.73 Å", "S2": "3 Rh at 2.36 Å and 1 Ag at 2.42 Å"}, "shortest_distances_of_other_pairs_Å": {"Ag–Ag": 3.55, "Rh–Rh": 3.55}, "lowest_mixture_of_other_formulas": [{"formula": "Rh2S3", "space_group": "Pbcn", "share_of_atoms": 0.625, "formation_energy_eV_per_atom": -0.626, "structure_is_from": "the Materials Project"}, {"formula": "Ag2S", "space_group": "Cmcm", "share_of_atoms": 0.375, "formation_energy_eV_per_atom": -0.125, "structure_is_from": "the Materials Project"}], "energy_above_that_mixture_meV_per_atom": 11}, "structure": {"cell": {"a": 3.545, "c": 20.016}, "sites": [["Ag", "3a", 0, 0, 0], ["Rh", "3a", 0, 0, 0.1541], ["S", "3a", 0, 0, 0.4235], ["S", "3a", 0, 0, 0.8793]], "relaxed_in": "r²SCAN", "before_relaxation": {"source": "a calculated one from the Alexandria database", "space_group": "R3m", "cell": {"a": 3.587, "c": 19.983}, "sites": [["Ag", "3a", 0, 0, 0], ["Rh", "3a", 0, 0, 0.1535], ["S", "3a", 0, 0, 0.4237], ["S", "3a", 0, 0, 0.8782]]}}, "notes_on_the_results": {"notes": ["Through its 4 S, Ag shares a face with 1 Rh, and corners with 6 Ag (Ag–S–Ag 81°) and 9 Rh. Through its 6 S, Rh shares a face with 1 Ag, edges with 6 Rh, and corners with 9 Ag.", "The crystal lies 38 meV per atom above another structure of this formula, one from OQMD in space group P2_1/m. That structure has a formation energy of −0.466 eV per atom and 19.3 Å³ per atom, and is listed with 8 atoms in its primitive cell. On its own mesh of k-points, that structure's gap is 1.0 eV in r²SCAN.", "No moments survive from a start with parallel spins.", "The band gap is indirect, from a point near k = (0.12, 0.08, 1.48) to a point near k = (0.28, 0, 0.87). The least direct gap lies at a point near k = (0.27, 0, 0.85). Here k is in the reciprocal axes of the conventional cell."]}, "run_times": {"relaxation_and_ground_state": ["The learned potential PET-MAD, first guess at the structure, which DFT may not use (4 atoms): 13 s on 4 vCPUs (AMD EPYC).", "r²SCAN single point, 3 runs (4 atoms): from 8 s (196 k-points, spin-polarised) to 12 s (648 k-points) on 4 vCPUs (AMD EPYC), summing to 30 s.", "r²SCAN relaxation (4 atoms, 256 k-points, 5 steps): 11 s on 4 vCPUs (AMD EPYC).", "r²SCAN single point with band energies, 3 runs (4 atoms, 432 k-points): from 8 s (bands at 43 k-points) to 12 s (bands at 69 k-points) on 4 vCPUs (AMD EPYC), summing to 31 s.", "Together these used 5.7 vCPU-minutes."]}}